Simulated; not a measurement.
{"formula": "CaCd2Sb2", "space_group": "P-3m1", "property": "band gap", "method": {"name": "HSE06, without phonons or spin–orbit coupling, but for the values that name the coupling", "program": "dft"}, "notes": ["HSE06's band edges were sought on its k-mesh, at points where the ground state's bands lie at or near their edges, and where its own levels pointed to a narrower gap. So a place that symmetry doesn't fix is usually taken from those bands, and is only rough.", "The change that spin–orbit coupling makes to the gap is from HSE06 made self-consistent with it.", "In our tests on 16 gaps under 4 eV, HSE06 with the coupling was 0.2 eV narrower than measured on average, and it can be 1 eV narrower in an ionic crystal.", "Coordinates of k are in the reciprocal axes of the conventional cell."], "structure": {"cell": {"a": 4.656, "c": 7.568}, "sites": [["Ca", "1a", 0, 0, 0], ["Cd", "2d", "1/3", "2/3", 0.3706], ["Sb", "2d", "1/3", "2/3", 0.7633]], "relaxed_in": "r²SCAN+rVV10", "starting_structure": "a measured one from the Crystallography Open Database"}, "values": {"band_gap_eV": 0.81, "gap_type": "indirect", "valence_top_at": "Γ", "conduction_bottom_at": "near k = (0, 0, 0.2)", "least_direct_gap_eV": 0.87, "least_direct_gap_at": "near k = (0.01, 0, 0.09)", "band_gap_with_spin_orbit_eV": 0.56, "least_direct_gap_with_spin_orbit_eV": 0.64}, "ground_state": {"method": "r²SCAN+rVV10", "program": "dft", "energy_above_hull_meV_per_atom": 0, "band_gap_eV": 0.56, "band_gap_with_spin_orbit_eV": 0.34, "magnetic_order": "none"}, "notes_on_the_results": {"notes": ["At their nearest, the two edges' k-points lie 0.17 Å⁻¹ apart."], "on_the_method": {"known_error": "In our tests on 27 semiconductors to which it gave under 1 eV, HSE06 missed the measured gap by 0.2 eV on average."}}, "run_times": {"this_property": ["HSE06 single point with band energies, 2 runs (5 atoms, bands at 2 k-points): 9 s (36 k-points) and 20 s (144 k-points) on 16 vCPUs (AMD EPYC).", "HSE06+SOC single point with band energies (5 atoms, 36 k-points, bands at 2 k-points): 66 s on 16 vCPUs (AMD EPYC).", "Together these used 25 vCPU-minutes."]}}